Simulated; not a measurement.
{"formula": "Au3Sn2Sb", "space_group": "C2/c", "property": "optical response and colour of a metal", "method": {"name": "r²SCAN", "program": "dft", "known_error": "In our tests on 21 metals, its reflectance near 633 nm missed the measured one by 4 percentage points in the median, but by 19 to 28 in copper, TiN and AuAl₂, and in an earlier test by 38 in VN."}, "notes": ["The spectrum is that of independent particles, without local fields or spin–orbit coupling. The free electrons' damping isn't calculated, but taken as 0.1 eV. The transitions between bands are smeared by 0.1 eV, and their lifetimes, which would smooth peaks and dips, are left out.", "A reflectance is a flat surface's at normal incidence, and the colour is that of its mirror reflection in daylight. They and ε are means over polarisations. The film is free-standing and has that mean ε, and the sunlight is AM1.5G. The sphere is far smaller than the wavelength, and a value for a range is a mean over photon energy. The dip is the lowest clear local minimum from 390 to 750 nm, and its place is only rough.", "r²SCAN puts the filled d bands of Au too high, so any transitions from them begin too low, in a true metal by some tenths of an eV.", "The lowest plasmon is taken as the first energy at which ε₁ rises through zero with an ε₂ under 2, or under 5 if that zero is sharp. The strongest peak of energy loss can lie far higher. Over 8 eV ε₁ often grazes zero, so the plasmon can be many eV wide, and another zero could have counted. Its energy hasn't been tested against measurement."], "values": {"unscreened_plasma_energy_of_free_electrons_eV": 4.41, "least_unscreened_plasma_energy_over_polarisations_eV": 3.59, "polarisation_of_plasmon_and_onset": "in the direction in which the crystal conducts best", "lowest_plasmon_eV": 11.42, "interband_onset_eV": null, "reflectance_percent": {"450 nm": 53, "550 nm": 61, "633 nm": 65, "650 nm": 66}, "permittivity_at_633_nm": {"ε1": -11, "ε2": 21}, "dip_in_reflectance": {"wavelength_nm": 390, "reflectance_percent": 49}, "interband_ε2": {"0.5 eV": 57, "0.75 eV": 47, "1 eV": 41, "1.25 eV": 35, "1.5 eV": 33, "2 eV": 20, "3 eV": 9.7, "5 eV": 5.5}, "plasmonic_quality_−ε1/ε2_at_633_nm": 0.54, "colour_CIELAB": {"L*": 83, "a*": 1, "b*": 8, "C*": 8}, "sunlight_absorbed_by_an_opaque_piece_percent": 36, "daylight_through_a_10_nm_film_percent": 25, "width_of_hyperbolic_range_eV": 0.0, "absorption_of_a_small_sphere_in_water_um2_per_um3": {"400 to 700 nm": 18, "700 to 1350 nm": 4.3}, "mean_interband_ε2_from_800_to_2500_nm": 41}, "structure": {"cell": {"a": 11.076, "b": 8.614, "c": 6.877, "beta": 112.34}, "sites": [["Au", "4e", 0, 0.1662, 0.25], ["Au", "8f", 0.1691, 0.3363, 0.0829], ["Sn", "8f", 0.1643, 0.0107, 0.0839], ["Sb", "4e", 0, 0.4856, 0.25]], "relaxed_in": "r²SCAN", "starting_structure": "a calculated one from the Alexandria database"}, "ground_state": {"method": "r²SCAN", "program": "dft", "energy_above_hull_meV_per_atom": 50, "magnetic_order": "none"}, "notes_on_the_results": {"notes": ["The free electrons' plasma energy is 4.41 eV (5.0 at 6° from a, 4.5 nearly perpendicular to the ab plane and 3.6 along b). The plasmon is given for light polarised in the direction in which the crystal conducts best. With the transitions between bands, the lowest plasmon lies at 11.42 eV, where that polarisation's ε₁ rises through zero and ε₂, with the free electrons' part, is 1.1.", "For light polarised in the direction in which the crystal conducts best, the ε₂ of the transitions between bands is already over 1 at 0.3 eV, the lowest energy that is looked at, so no onset is given. A clear window, in which it stays under 1 just above the plasmon, is looked for only where the plasmon lies under 5 eV.", "At 633 nm, by axis, ε is −16 + 31i at 26° from a, −13 + 19i at 48° from c and −5.6 + 14i along b. Depending on the polarisation, the reflectance runs from 57 to 71%, a contrast of 13 points by the unrounded values.", "The absorption of a small sphere of it in water has no strong, clear peak between 0.5 and 5 eV, but rises to 100 μm² per μm³ by 5 eV. The sphere's plasmon needs ε₁ near −3.5 and a small ε₂.", "From 2.46 eV to 4.05 eV, ε₁ is negative for one polarisation and positive for another. But to count as hyperbolic it has to be larger in size than ε₂ in both, and no such range is 0.05 eV wide. Within that stretch it comes nearest at 3.08 eV, where ε is −7.8 + 11i at 18° from a and 6.0 + 9.9i along b."]}, "run_times": {"this_property": ["r²SCAN single point with independent-particle optics (12 atoms, 196 k-points, 98-point k-mesh for the optics, 185 bands, k·p interpolation between the k-points): 80 s on 16 vCPUs (Intel Xeon)."]}}